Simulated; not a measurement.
{"formula": "AgMn2InS4", "space_group": "I-42m", "property": "magnetocrystalline anisotropy and orbital moments", "method": {"name": "r²SCAN with spin–orbit coupling, in the projected form, by second variation, without the spins' canting", "program": "dft", "known_error": "On insulators with first-row d³ or high-spin d⁵ ions in our tests, it missed the measured anisotropy by up to 0.35 meV per magnetic atom. On eight of those in the DFT code, second variation missed by up to 0.13 meV, which was half of that crystal's measured value, and gave the wrong sign for one with a tiny anisotropy. r²SCAN has no unique form for spins that can tilt. On 60 random magnets with small cells, in the DFT code but with older PAW data and coarser k-meshes, the spin–orbit part in its multicollinear form, which we trust less, differed from the projected form's by a median of 21%, and had the other sign for 6."}, "notes": ["The anisotropy is for 0 K, and includes the dipolar energy. We haven't tested the orbital moments against measurements.", "The remaining notes are on the crystal's structure and ground state.", "r²SCAN can choose the wrong magnetic order, or give one to a crystal that really has none."], "caution": "Some of these results are doubtful; see the notes after them.", "values": {"anisotropy_constant_MJ_per_m3": -0.059, "anisotropy_energy_meV_per_magnetic_atom": -0.034, "easy_plane_at_right_angles_to": "c", "direction_is_clear_of_the_known_error": false, "orbital_moments_μB": {"spins along c": {"Mn": 0.004}, "spins along a": {"Mn": 0.005}}}, "structure": {"cell": {"a": 5.713, "c": 11.222}, "sites": [["Ag", "2a", 0, 0, 0], ["Mn", "4d", 0, 0.5, 0.25], ["In", "2b", 0, 0, 0.5], ["S", "8i", 0.2442, 0.2442, 0.367]], "relaxed_in": "r²SCAN", "starting_structure": "a calculated one from the Alexandria database"}, "ground_state": {"method": "r²SCAN", "program": "dft", "energy_above_hull_meV_per_atom": 3, "magnetic_order": "antiferromagnetic"}, "notes_on_the_results": {"notes": ["In the calculated order, spins are opposed in all of the Mn–Mn pairs at 4.04 Å and in all at 5.61 Å. The real crystal's pattern can be another.", "Spin–orbit coupling is added to the collinear state by second variation. In r²SCAN the spin moments within atomic spheres are Mn ±4.15 μB. Without spin–orbit coupling, and on a rough k-mesh, the gap is about 1.9 eV.", "The spins come out lying in the plane at right angles to c. Along c they cost 0.0336 meV per magnetic atom more, so K = −0.059 MJ/m³, to within about 0.003 from the k-points and their smearing. K is less than semilocal functionals usually miss by in an insulator, so which direction is easier isn't settled.", "In meV per magnetic atom, the energy along a less that along c is made of −0.059 from spin–orbit coupling in second variation and +0.025 from the dipolar fields between the atoms (without a sample's shape). Half the change in each element's spin–orbit energy is Ag −0.014, Mn −0.035, In −0.012, S +0.001. That splits what two elements cause together equally between them, and would add up to the first part if second order were exact.", "Orbital moments are means over a site's atoms, projected on orthogonalised (Löwdin) atomic orbitals, in second variation, and positive where parallel to the atom's spin.", "The dipolar part is summed over the spin density of the run without spin–orbit coupling. It leaves out each atom's field on itself, taking an atom to be all the points that lie nearest to it. With touching spheres as the atoms, it would be +0.027 meV per magnetic atom, in place of +0.025.", "In its projected form, r²SCAN sees the spin density only along the direction that is being tested, so a tilt of the spins away from that direction has no exchange field. Symmetry lets the spins cant when they lie along some of these directions. The projected form leaves out the energy of that canting, which can exceed the whole anisotropy, and reverse its sign. Second variation in the multicollinear form, which includes canting but can also give an ion a false anisotropy, above all one of spin ½, would make the whole energy along a less that along c −0.043 meV per magnetic atom, in place of −0.034.", "The finest k-mesh has 600 points, with a smearing of 0.05 eV. The directions are compared by their free energies at that smearing. The PAW data and the cutoff, of 528 eV, are the defaults of the DFT code.", "The remaining notes are on the crystal's structure and ground state.", "Without a U, the gap in r²SCAN of a compound with moments on an open d shell can be several times too narrow."]}, "run_times": {"this_property": ["r²SCAN single point (8 atoms, 75 k-points, spin-polarised): 16 s on 4 vCPUs (Intel Xeon).", "NumPy and SciPy, dipolar sum over the spin density: 6 s on 4 vCPUs (Intel Xeon).", "r²SCAN single point with force-theorem magnetic anisotropy, continued from the converged state, 2 runs (8 atoms, 75 k-points, 600-point k-mesh for the non-self-consistent bands, spin-polarised): 2.0 to 2.5 min each on 4 vCPUs (Intel Xeon).", "Together these used 19 vCPU-minutes."]}}